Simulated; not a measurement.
{"formula": "PtAuGa2", "space_group": "C2/m", "property": "plasma frequency and Fermi velocity", "method": {"name": "r²SCAN", "program": "The DFT code and BoltzTraP2 26.3.1", "known_error": "In our tests on 28 metals, its plasma frequencies missed the measured ones by 13% in the median and were mostly too high, most of all in the magnets Fe and FeSn, at 1.7 and 2.6 times the measured."}, "notes": ["BoltzTraP2 interpolated the bands from 774 irreducible k-points. The sums over the Fermi surface are at 300 K, without spin–orbit coupling. The plasma frequency is Drude's, unscreened. All electrons are taken to have one mean free path λ, which isn't calculated. Correlations that make electrons heavier are left out."], "caution": "The crystal's structure or ground state is in some doubt; see the notes after the results.", "values": {"plasma_frequency_eV": 7.62, "rms_fermi_velocity_1e5_m_per_s": 10.8, "resistivity_times_mean_free_path_1e-16_ohm_m2": 9.55, "lowest_plasma_frequency_eV": 5.22, "highest_plasma_frequency_eV": 8.62, "resistivity_times_mean_free_path_along_best_axis_1e-16_ohm_m2": 7.56, "resistivity_times_mean_free_path_along_worst_axis_1e-16_ohm_m2": 19.3}, "structure": {"cell": {"a": 6.816, "b": 3.896, "c": 5.394, "beta": 89.97}, "sites": [["Pt", "2a", 0, 0, 0], ["Au", "2c", 0, 0, 0.5], ["Ga", "4i", 0.3315, 0, 0.2257]], "relaxed_in": "r²SCAN", "starting_structure": "a calculated one from the Alexandria database"}, "ground_state": {"method": "r²SCAN", "program": "dft", "energy_above_hull_meV_per_atom": 27, "magnetic_order": "none"}, "notes_on_the_results": {"notes": ["The plasma frequency is 8.62 eV along a, 8.51 along b and 5.22 along c, with a root mean square of 7.62. On their own k-mesh, these sums have 0.34 states per eV and atom at the Fermi level.", "The resistivity times λ is 7.56 × 10⁻¹⁶ Ω m² along a, 7.70 along b and 19.3 along c, with a harmonic mean of 9.55.", "The remaining notes are on the crystal's structure and ground state.", "The crystal's structure is within 0.1 Å of space group P-3m1.", "The crystal lies 27 meV per atom above another structure of this formula, one built by analogy with a form of Er₂PtAu, in space group Pmc2_1."]}, "run_times": {"this_property": ["r²SCAN single point with band energies, 2 runs (4 atoms, 600 k-points): 10 s (bands at 320 k-points) and 16 s (bands at 300 k-points) on 4 vCPUs.", "r²SCAN single point with band energies (4 atoms, 600 k-points, bands at 774 k-points): 5 s on 16 vCPUs (AMD EPYC).", "BoltzTraP2, band interpolation and Boltzmann transport, 2 runs (4 atoms, 4 bands): 9 s (300 irreducible k-points) and 12 s (774 irreducible k-points) on 4 vCPUs (Intel Xeon).", "Together these used 4.5 vCPU-minutes."]}}